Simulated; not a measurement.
{"formula": "LaFeRhGe2", "space_group": "I-4m2", "property": "magnetic moments under pressure", "method": {"name": "r²SCAN, from cells of slightly less and more volume with the shape and atoms relaxed, at 0 K", "program": "dft", "known_error": "In our tests of r²SCAN on three strongly magnetic metals, the net moment's fall with pressure was within 12% of the measured one in two of them, but three times too small in YFe₂, and in 29 crystals whose d ln m/d ln V was 1 or more, another meta-GGA found no magnetic order in half, and typically differed by a factor of two in the rest."}, "notes": ["The remaining notes are on the crystal's structure and ground state.", "r²SCAN puts the magnetic metals Cr, Fe and Co too low in energy beside many of their compounds, so one that has been made can seem unstable, most of all where that element is among its competing phases.", "r²SCAN can give a metal moments that are too large, or that the real one lacks, and can choose the wrong order."], "caution": "Some of these results are doubtful; see the notes after them.", "structure": {"cell": {"a": 4.187, "c": 10.605}, "sites": [["La", "2a", 0, 0, 0], ["Fe", "2c", 0, 0.5, 0.25], ["Rh", "2d", 0, 0.5, 0.75], ["Ge", "4e", 0, 0, 0.3732]], "relaxed_in": "r²SCAN", "starting_structure": "a calculated one, made by putting other elements into a structure from the Materials Project or the Crystallography Open Database and relaxing it with the learned potential PET-OMat"}, "values": {"log_moment_slope_with_log_volume": null, "hydrostatic_bulk_modulus_GPa": null}, "ground_state": {"method": "r²SCAN", "program": "dft", "energy_above_hull_meV_per_atom": 60, "magnetic_order": "antiferromagnetic"}, "notes_on_the_results": {"notes": ["Under pressure the cell's shape doesn't follow smoothly, so the numbers that follow may be far off, and don't count as results. With 2% less and more volume (steps of 0.02 in ln V), and the shape and atoms relaxed, in the same magnetic order, the pressure changes by +2.32 and −2.10 GPa, which is a bulk modulus of 110 GPa. Each 1% of volume changes a by 0.31% and c by 0.37%. The integral of the spin density's size, which is 0.70 μB per atom, changes by −1.28% when squeezed and by +1.15% when stretched, so d ln m/d ln V is 0.61.", "The remaining notes are on the crystal's structure and ground state.", "In its magnetic order, a distortion strains the crystal by up to 0.3%, which is averaged out in the structure that is given."]}, "run_times": {"this_property": ["r²SCAN relaxation in a fixed cell, 8 runs (10 atoms, 560 k-points, spin-polarised): from 24 s (1 step) to 1.7 min (3 steps) on 16 vCPUs, summing to 7.2 min."]}}